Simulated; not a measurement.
{"formula": "C3H8ClNO2", "space_group": "P2_12_12_1", "property": "band gap", "method": {"name": "HSE06, without phonons or spin–orbit coupling, but for the values that name the coupling", "program": "dft", "known_error": "In our tests on crystals of molecules or rare-gas atoms, HSE06's gap was 2 to 4.6 eV narrower than our G₀W₀'s and 3.8 narrower than one measured band gap, though 0.3 above one edge of absorption."}, "notes": ["HSE06's band edges were sought on its k-mesh, at points where the ground state's bands lie at or near their edges, and where its own levels pointed to a narrower gap. So a place that symmetry doesn't fix is usually taken from those bands, and is only rough.", "Coordinates of k are in the reciprocal axes of the conventional cell."], "caution": "The crystal's structure or ground state is in some doubt; see the notes after the results.", "structure": {"cell": {"a": 5.069, "b": 7.115, "c": 17.07}, "sites": [["C", "4a", 0.1461, 0.1334, 0.3771], ["C", "4a", 0.1485, 0.7174, 0.8931], ["C", "4a", 0.1746, 0.048, 0.2958], ["H", "4a", 0.0183, 0.9452, 0.2864], ["H", "4a", 0.0482, 0.6977, 0.1156], ["H", "4a", 0.0196, 0.8898, 0.4319], ["H", "4a", 0.0478, 0.4693, 0.8634], ["H", "4a", 0.1591, 0.1561, 0.2509], ["H", "4a", 0.1599, 0.0435, 0.4932], ["H", "4a", 0.1507, 0.0861, 0.9326], ["H", "4a", 0.1343, 0.0216, 0.7899], ["O", "4a", 0.0247, 0.2373, 0.5578], ["O", "4a", 0.179, 0.569, 0.8484], ["N", "4a", 0.1719, 0.986, 0.438], ["Cl", "4a", 0.1747, 0.759, 0.5996]], "relaxed_in": "r²SCAN+rVV10", "starting_structure": "a measured one from the Crystallography Open Database"}, "values": {"band_gap_eV": 6.38, "gap_type": "indirect", "valence_top_at": "Γ", "conduction_bottom_at": "near k = (0.38, 0, 0)", "least_direct_gap_eV": 6.43, "least_direct_gap_at": "near k = (0.28, 0, 0)", "band_gap_with_spin_orbit_eV": 6.37}, "ground_state": {"method": "r²SCAN+rVV10", "program": "dft", "energy_above_hull_meV_per_atom": 120, "band_gap_eV": 5.3, "magnetic_order": "none"}, "notes_on_the_results": {"notes": ["The gap with spin–orbit coupling is HSE06's, less the 0.01 eV that the coupling takes from the gap in r²SCAN on this structure.", "The remaining notes are on the crystal's structure and ground state.", "Its volume ends 6% smaller than in the measured structure from which it began. The calculation leaves out thermal and zero-point expansion.", "Learned potentials relaxed some other structures of this formula and put them higher, and DFT didn't calculate them, so one may still be lower."]}, "run_times": {"this_property": ["HSE06 single point with band energies (60 atoms, 12 k-points, bands at 8 k-points): 54 s on 16 vCPUs (AMD EPYC).", "r²SCAN single point, 2 runs (60 atoms): 11 s (16 k-points) and 1.8 min (72 k-points) on 4 vCPUs.", "r²SCAN single point with band energies (60 atoms, 16 k-points, bands at 40 k-points): 71 s on 4 vCPUs (Intel Xeon 6975P-C).", "r²SCAN single point with band energies (60 atoms, 16 k-points, bands at 30 k-points): 21 s on 16 vCPUs (AMD EPYC).", "r²SCAN+SOC single point with band energies (60 atoms, 16 k-points, with a search for the band edges over many further k-points): 3.4 min on 16 vCPUs (Intel Xeon).", "Together these used 87 vCPU-minutes.", "Of these, the runs added for a study of the band edges with spin–orbit coupling (methods run: r²SCAN, r²SCAN+SOC) used 72 vCPU-minutes.", "A calculation may also rest on runs that weren't added for it."]}}